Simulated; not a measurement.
{"formula": "FrPbCl3", "space_group": "P4/mbm", "property": "relaxed structure and formation energy", "method": {"name": "r²SCAN+rVV10", "program": "dft", "known_error": "On compounds with a large volume per atom in our tests, it missed measured formation enthalpies by 0.06 eV per atom and volumes by 1.7% on average."}, "notes": ["The values with spin–orbit coupling rest on a further run, with no atom moved. All the others leave it out. In our tests on four compounds of Pb, formation energies lay 0.12 eV per atom below measured enthalpies on average without the coupling, and 0.03 below with it.", "The hull is built from a list of measured and predicted phases of these elements, in the same method. Most of those were relaxed by a learned potential and then loosely by DFT, which in a few left the potential's cell as it was.", "A label such as Cl1 counts that element's sites, in the structure's order.", "The formation energy is relative to bcc Fr (a calculated form, as the solid has never been made), fcc Pb and Cl₂ molecules.", "Nearly all the compounds of Fr from which the hull is built are copies of like elements' compounds, so a missing competing phase is likelier than usual.", "Francium has no stable isotope, so this crystal is radioactive.", "Without spin–orbit coupling, the gap in r²SCAN+rVV10 of a halide of Tl or Pb is typically about 10% too narrow.", "With spin–orbit coupling a gap in r²SCAN+rVV10 is usually too narrow, so it needn't be nearer the real one than the gap without."], "structure": {"cell": {"a": 7.863, "c": 5.714}, "sites": [["Fr", "2c", 0, 0.5, 0.5], ["Pb", "2a", 0, 0, 0], ["Cl", "2b", 0, 0, 0.5], ["Cl", "4g", 0.1997, 0.6997, 0]], "relaxed_in": "r²SCAN+rVV10", "before_relaxation": {"source": "a guess, made by putting other elements into another crystal's structure, with its cell estimated from like compounds, by learned potentials and a fit to DFT's volumes", "space_group": "P4/mbm", "cell": {"a": 7.952, "c": 5.811}, "sites": [["Fr", "2c", 0, 0.5, 0.5], ["Pb", "2a", 0, 0, 0], ["Cl", "2b", 0, 0, 0.5], ["Cl", "4g", 0.1907, 0.6907, 0]]}}, "values": {"formation_energy_eV_per_atom": -1.804, "energy_above_hull_meV_per_atom": 2, "band_gap_eV": 2.49, "gap_is_direct": true, "least_direct_gap_eV": 2.49, "density_g_per_cm3": 5.04, "volume_Å3_per_atom": 35.33, "magnetic_order": "none", "formation_energy_with_spin_orbit_eV_per_atom": -1.742, "band_gap_with_spin_orbit_eV": 1.36, "least_direct_gap_with_spin_orbit_eV": 1.36, "dimensions_of_bonding": 3, "is_polar": false, "nearest_neighbours_Å": {"Pb–Cl": 2.84, "Fr–Cl": 3.62}, "neighbours": {"Fr": "12 Cl (4 at 3.62, 4 at 3.93 and 4 at 4.39 Å) [distorted FrCl₁₂ cuboctahedron]", "Pb": "6 Cl (4 at 2.84 and 2 at 2.86 Å) [PbCl₆ octahedron]", "Cl1": "2 Pb at 2.86 Å (180° apart) and 4 Fr at 3.93 Å", "Cl2": "2 Pb at 2.84 Å (157° apart) and 4 Fr (2 at 3.62 and 2 at 4.39 Å)"}, "lowest_mixture_of_other_formulas": [{"formula": "FrPb2Cl5", "space_group": "I4/mcm", "share_of_atoms": 0.8, "formation_energy_eV_per_atom": -1.691, "structure_is_by_analogy": true}, {"formula": "FrCl", "space_group": "Pm-3m", "share_of_atoms": 0.2, "formation_energy_eV_per_atom": -2.266, "structure_is_by_analogy": true}], "energy_above_that_mixture_meV_per_atom": 2}, "notes_on_the_results": {"notes": ["DFT reaches this structure both by itself and after a learned potential has taken the relaxation's first steps. No distortion of lower symmetry was looked for, except any that an order of spins or orbitals brings, so the crystal may be unstable against one.", "Through its 6 Cl, Pb shares corners with 6 Pb (Pb–Cl–Pb 157 to 180°). That count leaves out Fr.", "Another structure of this formula, one built by analogy with a form of CsPbBr₃, in space group Pnma, lies 1 meV per atom below the crystal, which counts as a tie, and has nearly the same volume.", "The relaxed crystal is itself among the listed phases, one built by analogy with a form of CsPbCl₃.", "No moments survive from a start with parallel spins.", "The band gap is direct, at Z."]}, "run_times": {"relaxation_and_ground_state": ["The learned potential PET-MAD, first guess at the structure, which DFT may not use (10 atoms): 11 s on 4 vCPUs (AMD EPYC).", "r²SCAN+rVV10 single point, 3 runs (10 atoms): from 26 s (16 k-points) to 62 s (24 k-points, spin-polarised) on 4 vCPUs (Intel Xeon), summing to 2.5 min.", "r²SCAN+rVV10 relaxation, 2 runs (10 atoms): 65 s (16 k-points, 3 steps) and 2.1 min (24 k-points, 7 steps) on 4 vCPUs (Intel Xeon).", "r²SCAN+rVV10 relaxation (10 atoms, 175 k-points, 3 steps): 39 s on 16 vCPUs (Intel Xeon).", "r²SCAN+rVV10 single point with band energies, 2 runs (10 atoms, 24 k-points): 29 s (bands at 8 k-points) and 34 s (bands at 39 k-points) on 4 vCPUs (Intel Xeon).", "r²SCAN+rVV10+SOC single point with band energies, 2 runs (10 atoms, 16 k-points): 69 s (bands at 10 k-points) and 80 s (with a search for the band edges over many further k-points) on 16 vCPUs.", "Together these used 78 vCPU-minutes."]}}